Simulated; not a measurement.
{"formula": "Li4NiSbO6", "space_group": "C2", "property": "magnetic ground state among collinear orders", "method": {"name": "r²SCAN+U (U = 2.4 eV on Ni)", "program": "dft", "known_error": "On oxides and halides with a U in our tests, it told rightly whether a magnet has a net moment or is an antiferromagnet in 158 of 184, missed measured ordered moments by 0.3 μB on average, and gave an order to 10 of 11 that really have none. Its competing phases and elements may have used any of our builds. Put on one zero, their energies agreed within 0.13 meV per atom in nine of ten, but about one magnetic run in fifty ended in another state."}, "notes": ["The moments are spins alone, and a site's is that within a sphere whose radius is about 0.4 of its atom's shortest bond.", "A label such as O1 counts that element's sites, in the structure's order.", "The values with spin–orbit coupling rest on a further run, with no atom moved and the spins started along c. All the others leave it out.", "In our tests on oxides, the gap in r²SCAN with a U missed measured ones by 0.5 eV on average, and was about as often too wide as too narrow."], "caution": "Some of these results are doubtful; see the notes after them.", "values": {"magnetic_order": "antiferromagnetic", "kind_of_order_is_decided_in_this_method": true, "net_moment_μB_per_formula_unit": 0.0, "site_moments_μB": {"Ni": [0.99, -0.99], "O1": [0.04, -0.04], "O2": [0.08, -0.08], "O3": [0.04, -0.04]}, "with_spin_orbit": {"sizes_of_spin_moments_μB": {"Ni": 0.99}}, "without_it_on_the_same_k_points": {"sizes_of_spin_moments_μB": {"Ni": 0.99}}, "list_of_orders": [{"order": "an order that has the ground state's share of opposed spins among its nearest pairs (spins opposed in all of the Ni–Ni pairs at 5.06 Å and half at 5.15 Å)", "energy_meV_per_magnetic_atom": -0.8}, {"order": "spins opposed in half of the Ni–Ni pairs at 5.06 Å and half at 5.15 Å", "energy_meV_per_magnetic_atom": -0.3}, {"order": "parallel spins", "energy_meV_per_magnetic_atom": 0}, {"order": "spins opposed in all of the Ni–Ni pairs at 5.06 Å and none at 5.15 Å", "energy_meV_per_magnetic_atom": 0.1}]}, "structure": {"cell": {"a": 5.148, "b": 8.712, "c": 5.149, "beta": 110.32}, "sites": [["Li", "2a", 0, 0, 0], ["Li", "2a", 0, 0.3274, 0], ["Li", "2a", 0, 0.6956, 0], ["Li", "2b", 0, 0.168, 0.5], ["Ni", "2b", 0, 0.835, 0.5], ["Sb", "2b", 0, 0.4989, 0.5], ["O", "4c", 0.2151, 0.6729, 0.7286], ["O", "4c", 0.2561, 0.8462, 0.2567], ["O", "4c", 0.2564, 0.49, 0.2825]], "relaxed_in": "r²SCAN+U (U = 2.4 eV on Ni)", "starting_structure": "a calculated one from the Open Quantum Materials Database"}, "ground_state": {"method": "r²SCAN+U", "program": "dft", "energy_above_hull_meV_per_atom": 0}, "notes_on_the_results": {"notes": ["By their coarse meshes of k-points, the list's energies can be several meV off.", "Spins are opposed in all of the Ni–Ni pairs at 5.06 Å and in half at 5.15 Å.", "This is the lowest state found from 12 collinear starts and from another calculation's result. The list's distances and energies, per Ni, are from rougher runs with fewer k-points, on one structure close to the final one. With the two compared states relaxed and with the full k-points, this state lies 0.8 meV per Ni below parallel spins. The list leaves out further states.", "The electrons with a U may settle in several states, and this is the lowest that a search found in this cell.", "The search for the ground state also went on from the structure and moments of another calculation of this crystal, which had ended lower than its usual starts, and whose times aren't counted here. That calculation began from its own structure, in space group C2, which may have been a measured one."]}}